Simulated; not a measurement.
{"formula": "La2TcO6", "space_group": "P2_1/c", "property": "magnetic ground state among collinear orders", "method": {"name": "r²SCAN", "program": "dft", "known_error": "On insulators without a U in our tests, it told rightly whether a magnet has a net moment or is an antiferromagnet in 124 of 135, missed measured ordered moments by 0.4 μB on average, and gave an order to 9 of 22 that really have none. Its competing phases and elements may have used any of our builds. Put on one zero, their energies agreed within 0.13 meV per atom in nine of ten, but about one magnetic run in fifty ended in another state."}, "notes": ["The moments are spins alone, and a site's is that within a sphere whose radius is about 0.4 of its atom's shortest bond. That holds only a third to three quarters of a 4d or 5d ion's spin.", "A label such as O1 counts that element's sites, in the structure's order."], "caution": "Some of these results are doubtful; see the notes after them.", "structure": {"cell": {"a": 5.532, "b": 6.254, "c": 9.039, "beta": 121.75}, "sites": [["La", "4e", 0.2838, 0.0937, 0.7529], ["Tc", "2a", 0, 0, 0], ["O", "4e", 0.1063, 0.0513, 0.2374], ["O", "4e", 0.1914, 0.739, 0.0648], ["O", "4e", 0.3464, 0.1464, 0.0513]], "relaxed_in": "r²SCAN", "starting_structure": "a calculated one from the Alexandria database"}, "values": {"magnetic_order": "ferromagnetic", "kind_of_order_is_decided_in_this_method": false, "net_moment_μB_per_formula_unit": 1.0, "magnetisation_T": 0.088, "site_moments_μB": {"Tc": 0.5, "O1": 0.07, "O3": 0.05}, "list_of_orders": [{"order": "parallel spins", "energy_meV_per_magnetic_atom": 0}, {"order": "spins opposed in all of the Tc–Tc pairs at 5.50 Å, all at 5.53 Å and none at 6.25 Å", "energy_meV_per_magnetic_atom": 0.4}, {"order": "spins opposed in half of the Tc–Tc pairs at 5.50 Å, none at 5.53 Å and none at 6.25 Å", "energy_meV_per_magnetic_atom": 2.0}, {"order": "spins opposed in half of the Tc–Tc pairs at 5.50 Å, all at 5.53 Å and none at 6.25 Å", "energy_meV_per_magnetic_atom": 2.5}]}, "ground_state": {"method": "r²SCAN", "program": "dft", "energy_above_hull_meV_per_atom": 42}, "notes_on_the_results": {"notes": ["By their coarse meshes of k-points, the list's energies can be several meV off.", "The magnetic order is undecided, since the lowest states are too close to rank with confidence. One of them has opposed spins and no net moment, and the values are for another.", "This is the lowest state found from ten collinear starts. The list's distances and energies, per Tc, are from rougher runs with fewer k-points, on the structure relaxed from parallel spins. With the full k-points, and relaxed only where that promised a gain, the best other state lies 0.4 meV per Tc higher. The gap depends on the order: in r²SCAN and on the same k-points, another state, with opposed spins and no net moment, has a gap that is 0.22 eV wider. The list leaves out further states, from +3.3 up.", "Without a U, the gap in r²SCAN of a compound with moments on an open d shell can be several times too narrow."]}}